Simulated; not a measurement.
{"material": "β-Al₁.₅In₀.₂₅Ga₀.₂₅O₃/β-Al₁.₅In₀.₅O₃ on β-Ga₂O₃(001)", "family": "junctions of β-Ga₂O₃'s alloys", "design": {"substrate": "beta-Ga2O3", "face": "001", "first": "beta-Al1.5In0.25Ga0.25O3", "second": "beta-Al1.5In0.5O3"}, "junction": "β-Al₁.₅In₀.₂₅Ga₀.₂₅O₃/β-Al₁.₅In₀.₅O₃ on β-Ga₂O₃(001)", "structure": "β-gallia", "substrate": "β-Ga₂O₃", "face": "(001)", "method": {"program": "dft", "version": "0.2.0 for most permittivities and relaxations of superlattices", "settings": "PAW at 520 eV. Each layer is relaxed in r²SCAN as a strained bulk crystal. Its band edges are those of a dielectric-dependent hybrid, which is PBE0 with its share of exact exchange set once to the inverse of the layer's electronic permittivity in r²SCAN. r²SCAN adds the shifts from a finer k-mesh and from spin–orbit coupling. The potentials at the atoms of an r²SCAN superlattice line up the two layers, whose middles are held while the interfaces relax, and the barriers are the mean of its two interfaces'."}, "check_against_measurements": {"summary": "The barrier for electrons was compared with 10 measured junctions of β-(Al,Ga)₂O₃ on β-Ga₂O₃ (Bhuiyan et al., 2020, 2021 and 2023; Wakabayashi et al., 2018), each a valence offset from photoemission plus measured gaps, with up to 52% Al, which was rounded to eighths. Its mean error was 0.07 eV in a value and 0.12 eV in a change between two junctions, but nine of the ten come from one laboratory and are uncertain by 0.15 to 0.2 eV, and four are on (100), which isn't offered here since its calculated value depends by up to 0.2 eV on where the alloy's cell is cut. The barrier for holes, on which the type of alignment rests, failed its check, and the face's effect, alloys with In or more Al, other substrates and the gaps are unchecked.", "properties": {"barrier for electrons": {"bar": "met", "least_change_taken_as_resolved": "0.2 eV"}}, "failed": {"barrier for holes": "an error in a change of 0.133 eV, against a bar of 0.06 and 0.125 for predicting no change"}}, "warnings": "An alloy is one small ordered cell, the interfaces are undoped, and the atoms don't vibrate. Whether a layer could be grown, or would relax its strain, separate or take another structure, is untested.", "definitions": "The barrier for electrons is the second layer's conduction edge less the first's, and that for holes is the first's valence edge less the second's. Of the four methods, the last is the result, and the only one that the check against measurements speaks of. The substrate only sets the lattice in the plane. Strain is positive under tension, against a lattice that in an alloy is interpolated linearly between calculated ones.", "barriers_from_the_first_layer_into_the_second_eV": {"r²SCAN": {"electrons": -0.015, "holes": -0.054}, "HSE06": {"electrons": -0.04, "holes": -0.054}, "dielectric-dependent hybrid": {"electrons": -0.046, "holes": -0.057}, "that hybrid with spin–orbit coupling": {"electrons": -0.046, "holes": -0.057}}, "calculated_alignment": "between straddling and staggered, as one barrier is under 0.1 eV", "layers": [{"material": "β-Al₁.₅In₀.₂₅Ga₀.₂₅O₃", "is_an_ordered_model_of_an_alloy": true, "strains_along_the_cell_vectors_in_the_plane_percent": [1.26, 1.67], "principal_strains_in_the_plane_percent": [1.26, 1.67], "strain_along_the_growth_percent": -0.44, "mean_bonds_A": {"In–O": 2.14, "Al–O": 1.965, "Al–O in tetrahedra": 1.787, "Ga–O in tetrahedra": 1.836}, "electronic_permittivity_r2scan": 3.22, "share_of_exact_exchange": 0.311, "orbitals_of_the_edges_r2scan": {"valence": {"O 2p": 0.978, "Al 3p": 0.014}, "conduction": {"O 2s": 0.275, "O 2p": 0.114, "In 5s": 0.211, "Al 3s": 0.206, "Al 3p": 0.02, "Ga 4s": 0.166}}, "gap_eV": {"r²SCAN": 3.761, "HSE06": 4.844, "dielectric-dependent hybrid": 6.209, "that hybrid with spin–orbit coupling": 6.21}, "structure_before_relaxing_A": {"symbols": ["O", "O", "O", "O", "O", "O", "O", "O", "O", "O", "O", "O", "In", "Al", "Al", "Al", "Al", "Al", "Al", "Ga"], "cell": [[12.254, 0.0, 0.0], [0.0, 3.039, 0.0], [-1.323737, 0.0, 5.512489]], "positions": [[1.876299, 0.0, 0.606374], [8.003299, 1.5195, 0.606374], [5.737784, 0.0, 1.41671], [11.864784, 1.5195, 1.41671], [9.555585, 0.0, 2.408958], [3.428585, 1.5195, 2.408958], [1.374678, 0.0, 3.103531], [7.501678, 1.5195, 3.103531], [5.19248, 0.0, 4.095779], [-0.93452, 1.5195, 4.095779], [9.053964, 0.0, 4.906115], [2.926964, 1.5195, 4.906115], [7.671987, 0.0, 1.730922], [1.544987, 1.5195, 1.730922], [3.258277, 0.0, 3.781567], [9.385277, 1.5195, 3.781567], [10.879774, 0.0, 1.13006], [4.752774, 1.5195, 1.13006], [0.050489, 0.0, 4.382429], [6.177489, 1.5195, 4.382429]]}, "structure_after_relaxing_A": {"symbols": ["O", "O", "O", "O", "O", "O", "O", "O", "O", "O", "O", "O", "In", "Al", "Al", "Al", "Al", "Al", "Al", "Ga"], "cell": [[12.254, 0.0, 0.0], [0.0, 3.039, 0.0], [-1.327297, 0.0, 5.536211]], "positions": [[1.778498, -0.0, 0.619462], [8.036559, 1.5195, 0.446779], [5.494121, -0.0, 1.317706], [11.905941, 1.5195, 1.469155], [9.747141, 0.0, 2.512076], [3.322596, 1.5195, 2.342003], [1.352571, -0.0, 3.151841], [7.608629, 1.5195, 3.296823], [5.054987, -0.0, 3.994982], [-0.833032, 1.5195, 4.171937], [9.298006, 0.0, 5.017751], [2.930978, 1.5195, 4.856803], [7.639269, -0.0, 1.774129], [1.495725, 1.5195, 1.746437], [3.176817, -0.0, 3.73032], [9.554209, 1.5195, 3.902682], [11.007252, 0.0, 1.213133], [4.597473, 1.5195, 1.055332], [0.055614, 0.0, 4.427047], [6.043674, 1.5195, 4.31571]]}}, {"material": "β-Al₁.₅In₀.₅O₃", "is_an_ordered_model_of_an_alloy": true, "strains_along_the_cell_vectors_in_the_plane_percent": [-0.24, 0.13], "principal_strains_in_the_plane_percent": [-0.24, 0.13], "strain_along_the_growth_percent": 0.71, "mean_bonds_A": {"In–O": 2.14, "Al–O": 1.969, "Al–O in tetrahedra": 1.774}, "electronic_permittivity_r2scan": 3.22, "share_of_exact_exchange": 0.311, "orbitals_of_the_edges_r2scan": {"valence": {"O 2p": 0.969, "Al 3p": 0.02}, "conduction": {"O 2s": 0.283, "O 2p": 0.092, "In 5s": 0.323, "In 5p": 0.02, "Al 3s": 0.275, "Al 3p": 0.008}}, "gap_eV": {"r²SCAN": 3.691, "HSE06": 4.75, "dielectric-dependent hybrid": 6.106, "that hybrid with spin–orbit coupling": 6.107}, "structure_before_relaxing_A": {"symbols": ["O", "O", "O", "O", "O", "O", "O", "O", "O", "O", "O", "O", "In", "Al", "In", "Al", "Al", "Al", "Al", "Al"], "cell": [[12.254, 0.0, 0.0], [0.0, 3.039, 0.0], [-1.300396, 0.0, 5.625467]], "positions": [[1.878866, 0.0, 0.618801], [8.005866, 1.5195, 0.618801], [5.743782, 0.0, 1.445745], [11.870782, 1.5195, 1.445745], [9.565785, 0.0, 2.458329], [3.438785, 1.5195, 2.458329], [1.387819, 0.0, 3.167138], [7.514819, 1.5195, 3.167138], [5.209822, 0.0, 4.179722], [-0.917178, 1.5195, 4.179722], [9.074737, 0.0, 5.006666], [2.947737, 1.5195, 5.006666], [7.679316, 0.0, 1.766397], [1.552316, 1.5195, 1.766397], [3.274288, 0.0, 3.859071], [9.401288, 1.5195, 3.859071], [10.884559, 0.0, 1.153221], [4.757559, 1.5195, 1.153221], [0.069045, 0.0, 4.472247], [6.196045, 1.5195, 4.472247]]}, "structure_after_relaxing_A": {"symbols": ["O", "O", "O", "O", "O", "O", "O", "O", "O", "O", "O", "O", "In", "Al", "In", "Al", "Al", "Al", "Al", "Al"], "cell": [[12.254, 0.0, 0.0], [0.0, 3.039, 0.0], [-1.246663, 0.0, 5.663421]], "positions": [[1.683482, 0.0, 0.548775], [8.047202, 1.5195, 0.525741], [5.556255, 0.0, 1.445821], [11.84022, 1.5195, 1.429477], [9.773254, 0.0, 2.567718], [3.308078, 1.5195, 2.236022], [1.234083, 0.0, 3.095703], [7.699259, 1.5195, 3.427398], [5.451082, 0.0, 4.217599], [-0.832883, 1.5195, 4.233943], [9.323855, 0.0, 5.114646], [2.960135, 1.5195, 5.13768], [7.696657, 0.0, 1.880711], [1.418769, 1.5195, 1.678308], [3.31068, 0.0, 3.78271], [9.588568, 1.5195, 3.985113], [10.962471, 0.0, 1.193935], [4.691113, 1.5195, 1.126756], [0.044866, 0.0, 4.469486], [6.316225, 1.5195, 4.536665]]}}], "superlattice": {"thicknesses_A": {"β-Al₁.₅In₀.₂₅Ga₀.₂₅O₃": 13.8, "β-Al₁.₅In₀.₅O₃": 14.2}, "atoms_held": [1, 4, 7, 10, 13, 16, 19, 21, 23, 25, 26, 28, 31, 34, 37, 39, 41, 44, 46, 48, 51, 53, 54, 56, 58, 60, 63, 66, 69, 72, 75, 78, 80, 82, 85, 88, 91, 93, 95, 98], "structure_before_relaxing_A": {"symbols": ["O", "O", "O", "O", "O", "O", "O", "O", "O", "O", "O", "O", "O", "O", "O", "O", "O", "O", "O", "O", "O", "O", "O", "O", "O", "O", "O", "O", "O", "O", "In", "In", "In", "Al", "Al", "Al", "Al", "Al", "Al", "Al", "Al", "Al", "Al", "Al", "Al", "Al", "Al", "Al", "Ga", "Ga", "O", "O", "O", "O", "O", "O", "O", "O", "O", "O", "O", "O", "O", "O", "O", "O", "O", "O", "O", "O", "O", "O", "O", "O", "O", "O", "O", "O", "O", "O", "In", "In", "Al", "Al", "In", "In", "In", "Al", "Al", "Al", "Al", "Al", "Al", "Al", "Al", "Al", "Al", "Al", "Al", "Al"], "cell": [[12.254, 0.0, 0.0], [0.0, 3.039, 0.0], [5.8191, 0.0, 27.99908]], "positions": [[1.778498, 0.0, 0.619462], [12.705201, 0.0, 6.155673], [11.377904, 0.0, 11.691884], [8.036559, 1.5195, 0.446779], [6.709262, 1.5195, 5.98299], [5.381965, 1.5195, 11.519201], [5.494121, 0.0, 1.317706], [4.166824, 0.0, 6.853917], [2.839527, 0.0, 12.390128], [11.905941, 1.5195, 1.469155], [10.578644, 1.5195, 7.005366], [9.251347, 1.5195, 12.541577], [9.747141, 0.0, 2.512076], [8.419844, 0.0, 8.048287], [7.092547, 0.0, 13.584498], [3.322596, 1.5195, 2.342003], [1.995299, 1.5195, 7.878214], [12.922002, 1.5195, 13.414425], [1.352571, 0.0, 3.151841], [12.279274, 0.0, 8.688052], [7.608629, 1.5195, 3.296823], [6.281332, 1.5195, 8.833034], [5.054987, 0.0, 3.994982], [3.72769, 0.0, 9.531193], [11.420968, 1.5195, 4.171937], [10.093671, 1.5195, 9.708148], [9.298006, 0.0, 5.017751], [7.970709, 0.0, 10.553962], [2.930978, 1.5195, 4.856803], [13.857681, 1.5195, 10.393014], [7.639269, 0.0, 1.774129], [6.311972, 0.0, 7.31034], [4.984675, 0.0, 12.846551], [1.495725, 1.5195, 1.746437], [12.422428, 1.5195, 7.282648], [11.095131, 1.5195, 12.818859], [3.176817, 0.0, 3.73032], [14.10352, 0.0, 9.266531], [9.554209, 1.5195, 3.902682], [8.226912, 1.5195, 9.438893], [11.007252, 0.0, 1.213133], [9.679955, 0.0, 6.749344], [8.352658, 0.0, 12.285555], [4.597473, 1.5195, 1.055332], [3.270176, 1.5195, 6.591543], [14.196879, 1.5195, 12.127754], [12.309614, 0.0, 4.427047], [10.982317, 0.0, 9.963258], [6.043674, 1.5195, 4.31571], [4.716377, 1.5195, 9.851921], [9.995908, 0.0, 17.221013], [8.749245, 0.0, 22.884434], [4.105628, 1.5195, 17.197979], [15.112965, 1.5195, 22.8614], [13.868681, 0.0, 18.118059], [12.622018, 0.0, 23.78148], [7.898646, 1.5195, 18.101715], [6.651983, 1.5195, 23.765136], [5.83168, 0.0, 19.239956], [16.839017, 0.0, 24.903377], [11.620504, 1.5195, 18.90826], [10.373841, 1.5195, 24.571681], [10.793172, 0.0, 14.10452], [9.546509, 0.0, 19.767941], [8.299846, 0.0, 25.431362], [5.004348, 1.5195, 14.436215], [16.011685, 1.5195, 20.099636], [14.765022, 1.5195, 25.763057], [15.010171, 0.0, 15.226416], [13.763508, 0.0, 20.889837], [12.516845, 0.0, 26.553258], [8.726206, 1.5195, 15.24276], [7.479543, 1.5195, 20.906181], [6.23288, 1.5195, 26.569602], [6.628944, 0.0, 16.123463], [5.382281, 0.0, 21.786884], [16.389618, 0.0, 27.450305], [12.519224, 1.5195, 16.146497], [11.272561, 1.5195, 21.809918], [10.025898, 1.5195, 27.473339], [16.009083, 0.0, 18.552949], [14.76242, 0.0, 24.21637], [9.731195, 1.5195, 18.350546], [8.484532, 1.5195, 24.013967], [12.869769, 0.0, 14.791527], [11.623106, 0.0, 20.454948], [10.376443, 0.0, 26.118369], [6.893657, 1.5195, 14.99393], [5.646994, 1.5195, 20.657351], [16.654331, 1.5195, 26.320772], [7.020897, 0.0, 17.866173], [5.774234, 0.0, 23.529594], [13.003539, 1.5195, 17.798994], [11.756876, 1.5195, 23.462415], [9.603955, 0.0, 15.478303], [8.357292, 0.0, 21.141724], [7.110629, 0.0, 26.805145], [3.621314, 1.5195, 15.545482], [14.628651, 1.5195, 21.208903], [13.381988, 1.5195, 26.872324]]}, "structure_after_relaxing_A": {"symbols": ["O", "O", "O", "O", "O", "O", "O", "O", "O", "O", "O", "O", "O", "O", "O", "O", "O", "O", "O", "O", "O", "O", "O", "O", "O", "O", "O", "O", "O", "O", "In", "In", "In", "Al", "Al", "Al", "Al", "Al", "Al", "Al", "Al", "Al", "Al", "Al", "Al", "Al", "Al", "Al", "Ga", "Ga", "O", "O", "O", "O", "O", "O", "O", "O", "O", "O", "O", "O", "O", "O", "O", "O", "O", "O", "O", "O", "O", "O", "O", "O", "O", "O", "O", "O", "O", "O", "In", "In", "Al", "Al", "In", "In", "In", "Al", "Al", "Al", "Al", "Al", "Al", "Al", "Al", "Al", "Al", "Al", "Al", "Al"], "cell": [[12.254, 0.0, 0.0], [0.0, 3.039, 0.0], [5.8191, 0.0, 27.99908]], "positions": [[1.720079, 0.0, 0.570469], [12.705201, 0.0, 6.155673], [11.331326, -0.0, 11.669764], [8.084992, 1.5195, 0.452677], [6.709262, 1.5195, 5.98299], [5.336457, 1.5195, 11.554438], [5.534336, -0.0, 1.368738], [4.166824, 0.0, 6.853917], [2.855401, -0.0, 12.426125], [11.883196, 1.5195, 1.449305], [10.578644, 1.5195, 7.005366], [9.198541, 1.5195, 12.508229], [9.758811, 0.0, 2.514256], [8.419844, 0.0, 8.048287], [7.091703, -0.0, 13.601603], [3.302363, 1.5195, 2.359643], [1.995299, 1.5195, 7.878214], [12.916197, 1.5195, 13.263114], [1.340294, 0.0, 3.138633], [12.279274, 0.0, 8.688052], [7.612541, 1.5195, 3.301486], [6.281332, 1.5195, 8.833034], [5.044695, -0.0, 4.004028], [3.72769, 0.0, 9.531193], [11.421745, 1.5195, 4.1787], [10.093671, 1.5195, 9.708148], [9.298006, 0.0, 5.017751], [7.945801, -0.0, 10.542778], [2.930978, 1.5195, 4.856803], [13.87582, 1.5195, 10.37713], [7.675857, 0.0, 1.77784], [6.311972, 0.0, 7.31034], [4.999073, -0.0, 12.904468], [1.476006, 1.5195, 1.701505], [12.422428, 1.5195, 7.282648], [11.025402, 1.5195, 12.777697], [3.152941, -0.0, 3.73552], [14.10352, 0.0, 9.266531], [9.561636, 1.5195, 3.903493], [8.226912, 1.5195, 9.438893], [10.994905, 0.0, 1.181553], [9.679955, 0.0, 6.749344], [8.317008, -0.0, 12.277252], [4.626269, 1.5195, 1.160019], [3.270176, 1.5195, 6.591543], [14.251852, 1.5195, 12.081011], [12.309614, 0.0, 4.427047], [10.971853, 0.0, 9.947384], [6.043674, 1.5195, 4.31571], [4.723648, 1.5195, 9.860976], [10.006434, -0.0, 17.236261], [8.749245, 0.0, 22.884434], [4.124031, 1.5195, 17.20621], [15.112965, 1.5195, 22.8614], [13.868681, 0.0, 18.118059], [12.628469, 0.0, 23.767389], [7.898646, 1.5195, 18.101715], [6.651864, 1.5195, 23.763857], [5.83168, 0.0, 19.239956], [16.847304, 0.0, 24.905673], [11.620504, 1.5195, 18.90826], [10.378183, 1.5195, 24.582761], [10.832598, -0.0, 14.161714], [9.546509, 0.0, 19.767941], [8.297216, 0.0, 25.427418], [5.026329, 1.5195, 14.443187], [16.011685, 1.5195, 20.099636], [14.774313, 1.5195, 25.745437], [15.051376, 0.0, 15.227886], [13.763508, 0.0, 20.889837], [12.503792, 0.0, 26.518934], [8.740428, 1.5195, 15.263511], [7.479543, 1.5195, 20.906181], [6.252564, 1.5195, 26.585834], [6.632402, -0.0, 16.13382], [5.382281, 0.0, 21.786884], [16.41903, 0.0, 27.445177], [12.547127, 1.5195, 16.148729], [11.272561, 1.5195, 21.809918], [9.955326, 1.5195, 27.492187], [16.009083, 0.0, 18.552949], [14.767161, 0.0, 24.20952], [9.731195, 1.5195, 18.350546], [8.487673, 1.5195, 24.018369], [12.927587, 0.0, 14.804047], [11.623106, 0.0, 20.454948], [10.358955, -0.0, 26.143941], [6.905934, 1.5195, 15.010874], [5.646994, 1.5195, 20.657351], [16.67251, 1.5195, 26.314143], [7.020765, -0.0, 17.875073], [5.774234, 0.0, 23.529594], [13.004951, 1.5195, 17.805942], [11.756876, 1.5195, 23.462415], [9.62039, -0.0, 15.50431], [8.357292, 0.0, 21.141724], [7.132369, -0.0, 26.821452], [3.651367, 1.5195, 15.554543], [14.628651, 1.5195, 21.208903], [13.371845, 1.5195, 26.823159]]}}, "run_times": ["r²SCAN relaxation of a strained layer in the DFT code, 2 runs (20 atoms): 19 to 46 s each on 16 vCPUs (AMD EPYC).", "r²SCAN bands and permittivity of a strained layer in the DFT code, 2 runs (20 atoms): 83 to 144 s each on 16 vCPUs (Intel Xeon).", "r²SCAN, HSE06, dielectric-dependent hybrid and spin–orbit levels of a strained layer in the DFT code, 2 runs (20 atoms): 45 to 126 s each on 16 vCPUs (AMD EPYC, Intel Xeon).", "r²SCAN relaxation of the superlattice (100 atoms): 87 s on 16 vCPUs (AMD EPYC)."]}